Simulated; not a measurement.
{"formula": "Sc5SiSe5", "space_group": "C2/m", "property": "surface energy and work function", "of": {"face": "(0 1 0)", "termination": "Sc5SiSe5, with Sc5SiSe5 at 2.72 Å beneath it as cut"}, "method": {"name": "r²SCAN on a slab", "program": "dft", "known_error": "In our r²SCAN tests, work functions were 0.2 eV too low on average and up to 0.7 (37 faces of 16 crystals), and five elements' mean surface energies within 21% of measurement; compounds' are untested."}, "notes": ["The surface stress is rough: in our test on one face of a metal, it went from 0.8 to 1.9 N/m with the mesh and the thickness.", "The cut breaks 9.0 Sc–Se (2.72 Å) and 2.2 Sc–Si (2.72 Å) bonds per nm², for the two new faces together.", "The slab is bare and stoichiometric. A learned potential (PET-OMat) chose its cut and starting positions, from which r²SCAN relaxed it. A reconstruction may have been missed, and no other thickness was tried."], "structure": {"cell": {"a": 12.207, "b": 5.439, "c": 7.687, "beta": 108.45}, "sites": [["Sc", "2a", 0, 0, 0], ["Sc", "4i", 0.339, 0, 0.671], ["Sc", "4i", 0.3413, 0, 0.1699], ["Si", "2b", 0, 0.5, 0], ["Se", "2d", 0, 0.5, 0.5], ["Se", "4i", 0.1703, 0, 0.334], ["Se", "4i", 0.1697, 0, 0.8362]], "relaxed_in": "r²SCAN", "starting_structure": "a calculated one from the Alexandria database", "slab": {"atoms": 44, "thickness_A": 10.9, "surface_cell": {"a": 7.69, "b": 12.19, "gamma": 108.3}}}, "values": {"surface_energy_J_per_m2": 0.54, "work_function_eV": 3.88, "tensile_surface_stress_averaged_over_directions_N_per_m": 1.3, "outer_atoms_move_out_from_slab_middle_A": {"Sc": -0.16, "Si": 0.07, "Se": {"least": 0.1, "greatest": 0.37}}}, "ground_state": {"method": "r²SCAN", "program": "dft", "energy_above_hull_meV_per_atom": 1, "magnetic_order": "none"}, "run_times": {"this_property": ["The learned potential PET-OMat, first guess at the structure, which DFT may not use (11 atoms): 9 s on 4 vCPUs (AMD EPYC).", "The learned potential PET-OMat, screening and relaxations of candidate slabs, 3 runs (at most 112 atoms): from 27 s (1 face) to 2.7 min (15 faces) on 16 vCPUs (AMD EPYC), summing to 4.0 min.", "r²SCAN relaxation in a fixed cell (44 atoms, 15 k-points, cell with vacuum, 5 steps): 5 s on one H100 GPU.", "r²SCAN relaxation in a fixed cell, 2 runs (cell with vacuum, 5 steps): 43 s (22 atoms, 49 k-points) and 90 s (44 atoms, 24 k-points) on 16 vCPUs.", "r²SCAN relaxation in a fixed cell (22 atoms, 49 k-points, cell with vacuum, 5 steps): 1.7 min on 4 vCPUs (Intel Xeon 6975P-C).", "r²SCAN single point (44 atoms, 40 k-points, cell with vacuum): 5.7 min on 4 vCPUs (Intel Xeon Platinum 8488C).", "r²SCAN single point, 4 runs: from 26 s (11 atoms, 900 k-points) to 85 s (44 atoms, 54 k-points, cell with vacuum) on 16 vCPUs (AMD EPYC), summing to 3.2 min.", "r²SCAN single point, 3 runs: from 4 s (22 atoms, 100 k-points, cell with vacuum) to 6 s (22 atoms, 486 k-points) on one H100 GPU, summing to 14 s.", "Together these used 3.0 vCPU-hours and 18 s of an H100.", "These runs were for 4 cuts of its faces together."]}}